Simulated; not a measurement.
{"formula": "Cs2RbMn2Br7", "space_group": "I4/mmm", "property": "Bader charges", "method": {"name": "r²SCAN+U+rVV10 (U = 1.7 eV on Mn), with Bader's analysis of the density", "program": "our DFT code", "known_error": "In our tests on over 100 crystals, our DFT code's and VASP's mean charges of an element differed by 0.01 e in the median, and by about 0.3 e at most, in perchlorates, where our DFT code's match a calculation with all the electrons."}, "notes": ["A Bader charge is not an oxidation state: in a salt it's usually smaller, and in an alloy it also counts how the atoms share the space.", "Our own script averages the atoms' charges, and gives any maximum of the density on a bond between two like atoms of a non-metal or metalloid to those atoms.", "The remaining notes are on the crystal's structure and ground state.", "In our tests on five chlorides and bromides, the gap in r²SCAN with a U was up to 1.5 eV too narrow.", "r²SCAN+U+rVV10 can choose the wrong magnetic order, or give one to a crystal that really has none."], "structure": {"cell": {"a": 5.361, "c": 28.07}, "sites": [["Cs", "4e", 0, 0, 0.1809], ["Rb", "2a", 0, 0, 0], ["Mn", "4e", 0, 0, 0.4033], ["Br", "2b", 0, 0, 0.5], ["Br", "4e", 0, 0, 0.3089], ["Br", "8g", 0, 0.5, 0.0916]], "relaxed_in": "r²SCAN+U+rVV10 (U = 1.7 eV on Mn)", "starting_structure": "a calculated one from the Alexandria database"}, "values": {"mean_charges_e": {"Cs": 0.85, "Rb": 0.87, "Mn": 1.36, "Br": -0.76}, "mean_basin_volumes_Å3": {"Cs": 38.7, "Rb": 29.0, "Mn": 12.1, "Br": 37.7}}, "ground_state": {"method": "r²SCAN+U+rVV10", "program": "our DFT code", "energy_above_hull_meV_per_atom": 24, "magnetic_order": "antiferromagnetic"}, "notes_on_the_results": {"notes": ["The basins leave out 2% of the cell, where the density is under 0.001 electrons per bohr³."]}, "run_times": {"this_property": ["Our DFT code, r²SCAN+U+rVV10 single point with Bader charges (24 atoms, 48 k-points, spin-polarised): 71 s on 16 vCPUs (Intel Xeon)."]}}